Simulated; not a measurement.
{"formula": "PbWO4", "space_group": "I4_1/a", "property": "relaxed structure and ground state", "method": {"name": "PBE", "program": "VASP 6.6.1", "in_general": "The crystal is relaxed with density functional theory in VASP, a plane-wave PAW code, using PBE, a GGA functional, with spin. DFT starts from a learned potential's guess (PET-MAD or PET-OMat) where that lies near the starting structure, and from the starting structure too where the guess goes far. A few collinear magnetic orders are tried wherever a moment survives, and the relaxation keeps the starting symmetry unless such an order lowers it. All this is at 0 K, for perfectly ordered crystals, without zero-point energy, spin–orbit coupling, a Hubbard U or long-range dispersion forces. VASP gives the energies, forces and stresses, and our own optimiser moves the atoms and the cell, with the stress corrected for the finite cutoff.", "caveats": ["Spin–orbit coupling, which is left out, may narrow this gap. In our tests on 186 insulators with lead, pooled over methods from PBE and r²SCAN to hybrids and G₀W₀, it took 0.3 eV off the gap in the median, and up to 1.4."]}, "structure": {"origin_choice": 2, "cell": {"a": 5.541, "c": 12.27}, "sites": [["Pb", "4a", 0, 0.25, 0.125], ["W", "4b", 0, 0.25, 0.625], ["O", "16f", 0.1379, 0.0168, 0.7062]], "relaxed_in": "PBE", "starting_structure": "a measured one from the Crystallography Open Database", "before_relaxation": {"space_group": "I4_1/a", "origin_choice": 2, "cell": {"a": 5.432, "c": 12.048}, "sites": [["Pb", "4a", 0, 0.25, 0.125], ["W", "4b", 0, 0.25, 0.625], ["O", "16f", 0.1416, 0.0158, 0.7092]]}}, "values": {"volume_Å3_per_atom": 15.7, "density_g_per_cm3": 8.02, "formation_energy_eV_per_atom": -1.934, "band_gap_eV": 3.41, "least_direct_gap_eV": 3.49, "magnetic_order": "none"}, "measured": ["Measured at 290 K: a = 5.432 Å and c = 12.048 Å (Chipaux et al., Journal of Alloys and Compounds, 2001; COD 9009813). The relaxed volume is 6.0% larger. In the measured cell, the relaxed fractional coordinates put every atom within 0.05 Å of its measured place."], "notes_on_the_results": {"notes": ["Relaxed PbWO₄: space group I4_1/a, 12 atoms in the primitive cell, 15.70 Å³ per atom, 8.02 g/cm³", "Neighbours: Pb has 8 O (4 at 2.66 and 4 at 2.68 Å) [PbO₈ triangular dodecahedron]. W has 4 O at 1.80 Å [WO₄ tetrahedron]. O has 1 W at 1.80 Å and 2 Pb at 2.66 and 2.68 Å. The shortest Pb–W distance is 3.92 Å.", "Formation energy: −1.934 eV per atom, from fcc Pb (space group Fm-3m), bcc W (space group Im-3m) and O₂ molecules.", "Magnetism: no moments survive from a start with parallel spins.", "Band gap (PBE): 3.41 eV, indirect, from a point near k = (0.33, 0.39, 0) to a point near k = (0.47, 0.02, 0). The least direct gap is 3.49 eV, at a point near k = (0.46, 0.02, 0). Spin–orbit coupling, which is left out, may narrow this gap. In our tests on 186 insulators with lead, pooled over methods from PBE and r²SCAN to hybrids and G₀W₀, it took 0.3 eV off the gap in the median, and up to 1.4. Here k is in the reciprocal axes of the conventional cell."]}, "run_times": {"this_calculation": ["VASP, PBE single point (12 atoms, 32 k-points, spin-polarised, light settings): 36 s on 16 vCPUs (Intel Xeon).", "The learned potential PET-OMat, finite-difference Hessian to precondition DFT's relaxation, 2 runs (12 atoms): 10 to 13 s each on 4 vCPUs (AMD EPYC).", "VASP, PBE relaxation, 2 runs (12 atoms): 62 s (128 k-points, 2 steps) and 92 s (32 k-points, 4 steps) on 16 vCPUs.", "VASP, PBE single point with band energies (12 atoms, 4×4×4 k-mesh, bands at 71 k-points): 69 s on 16 vCPUs (AMD EPYC).", "Together these used 71 vCPU-minutes."]}}